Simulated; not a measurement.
{"formula": "Ni2Ge3O8", "space_group": "C2/m", "property": "magnetic ground state among collinear orders", "method": {"name": "r²SCAN+U (U = 2.4 eV on Ni)", "program": "dft", "known_error": "On oxides and halides with a U in our tests, it told rightly whether a magnet has a net moment or is an antiferromagnet in 158 of 184, missed measured ordered moments by 0.3 μB on average, and gave an order to 10 of 11 that really have none. Its competing phases and elements may have used one too. Put on one zero, their energies agreed within 0.13 meV per atom in nine of ten, but about one magnetic run in fifty ended in another state."}, "notes": ["The moments are spins alone, and a site's is that within a sphere whose radius is about 0.4 of its atom's shortest bond.", "A label such as O2 counts that element's sites, in the structure's order.", "In our tests on oxides of divalent Mn or Ni, the gap in r²SCAN with a U was mostly too narrow, by up to 1.8 eV."], "caution": "Some of these results are doubtful; see the notes after them.", "structure": {"cell": {"a": 9.603, "b": 5.705, "c": 4.893, "beta": 97.6}, "sites": [["Ni", "4i", 0.2898, 0, 0.9388], ["Ge", "2a", 0, 0, 0], ["Ge", "4h", 0, 0.2592, 0.5], ["O", "4i", 0.1002, 0, 0.3523], ["O", "4i", 0.3939, 0, 0.6176], ["O", "8j", 0.1152, 0.2269, 0.853]], "relaxed_in": "r²SCAN+U (U = 2.4 eV on Ni)", "starting_structure": "a calculated one from the Alexandria database"}, "values": {"magnetic_order": "antiferromagnetic", "kind_of_order_is_decided_in_this_method": true, "net_moment_μB_per_formula_unit": 0.0, "site_moments_μB": {"Ni": [1.68, -1.68], "O2": [0.03, -0.03], "O3": [0.07, -0.07]}, "list_of_orders": [{"order": "the ground state's order (spins opposed in none of the Ni–Ni pairs at 3.03 Å, all at 4.00 Å and none at 4.89 Å)", "energy_meV_per_magnetic_atom": -2.1}, {"order": "spins opposed in none of the Ni–Ni pairs at 3.03 Å, none at 4.00 Å and all at 4.89 Å", "energy_meV_per_magnetic_atom": -1.8}, {"order": "spins opposed in half of the Ni–Ni pairs at 3.03 Å, none at 4.00 Å and all at 4.89 Å", "energy_meV_per_magnetic_atom": -1.0}, {"order": "spins opposed in half of the Ni–Ni pairs at 3.03 Å, all at 4.00 Å and none at 4.89 Å", "energy_meV_per_magnetic_atom": -0.9}, {"order": "parallel spins", "energy_meV_per_magnetic_atom": 0}, {"order": "spins opposed in all of the Ni–Ni pairs at 3.03 Å, all at 4.00 Å and none at 4.89 Å", "energy_meV_per_magnetic_atom": 1.2}]}, "ground_state": {"method": "r²SCAN+U", "program": "dft", "energy_above_hull_meV_per_atom": 78}, "notes_on_the_results": {"notes": ["By their coarse meshes of k-points, the list's energies can be several meV off.", "Spins are parallel out to 3.03 Å, and opposed in all of the Ni–Ni pairs at 4.00 Å and in none at 4.89 Å. The spins form alternating (101) layers, 2.1 Å apart.", "This is the lowest state found from 13 collinear starts. The list's distances and energies, per Ni, are from rougher runs with fewer k-points, on the structure relaxed from parallel spins. With the full k-points, and relaxed only where that promised a gain, this state lies 2.1 meV per Ni below parallel spins. Relaxing this order promised next to no gain, so its structure is the one to which the parallel start relaxed. The list leaves out further states, from 0.0 up."]}}